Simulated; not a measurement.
{"formula": "PbSn3S6", "space_group": "P2_1/m", "property": "relaxed structure and formation energy", "method": {"name": "r²SCAN+rVV10", "program": "dft", "known_error": "On crystals of molecules or chains in our tests, it missed measured formation enthalpies by 0.07 eV per atom and volumes by 3% on average. Its competing phases and elements may have used any of our builds. Put on one zero, their energies agreed within 0.13 meV per atom in nine of ten, but about one magnetic run in fifty ended in another state."}, "notes": ["A learned potential took the relaxation's first steps, and DFT finished it. No distortion of lower symmetry was looked for, except any that an order of spins or orbitals brings, so the crystal may be unstable against one.", "The values with spin–orbit coupling rest on a further run, with no atom moved. All the others leave it out. In our tests on four compounds of Pb, formation energies lay 0.12 eV per atom below measured enthalpies on average without the coupling, and 0.03 below with it.", "The hull is built from a list of measured and predicted phases of these elements, in the same method. Most of those were relaxed by a learned potential and then loosely by DFT, which in a few left the potential's cell as it was.", "Without spin–orbit coupling, which lowers free atoms of Tl, Pb, Bi and Po, the cohesive energy is too high.", "A label such as Sn1 counts that element's sites, in the structure's order.", "The formation energy is relative to fcc Pb, grey Sn and orthorhombic S₈.", "Our list of phases has no other structure of this formula, so none was compared.", "Without spin–orbit coupling, the gap in r²SCAN+rVV10 of a compound of Pb, Bi or Po can be far wider than the real one, as it is in PbTe and Bi₂Te₃."], "caution": "Some of these results are doubtful; see the notes after them.", "values": {"formation_energy_eV_per_atom": -0.499, "energy_above_hull_meV_per_atom": 61, "cohesive_energy_eV_per_atom": 3.7, "band_gap_eV": 0.36, "gap_is_direct": false, "least_direct_gap_eV": 0.43, "density_g_per_cm3": 5.18, "volume_Å3_per_atom": 24.25, "magnetic_order": "none", "formation_energy_with_spin_orbit_eV_per_atom": -0.471, "band_gap_with_spin_orbit_eV": 0.39, "least_direct_gap_with_spin_orbit_eV": 0.45, "dimensions_of_bonding": 1, "is_polar": false, "nearest_neighbours_Å": {"Sn–S": 2.53, "Pb–S": 2.73}, "neighbours": {"Pb": "8 S at 2.73 to 3.41 Å", "Sn1 and Sn3": "6 S at 2.53 to 2.66 Å [SnS₆ octahedron, angles 84 to 97°]", "Sn2": "5 S (1 at 2.57, 2 at 2.67 and 2 at 3.21 Å) [SnS₃ trigonal pyramid]", "S1": "3 Sn (2 at 2.59 and 1 at 2.65 Å) and 1 Pb at 3.36 Å", "S2": "3 Sn (1 at 2.57 and 2 at 2.67 Å) and 1 Pb at 2.95 Å", "S3": "3 Sn (1 at 2.57 and 2 at 3.21 Å) and 2 Pb at 2.73 Å", "S4": "3 Sn (1 at 2.55 and 2 at 2.66 Å)", "S5": "2 Sn at 2.53 Å (97° apart) and 2 Pb at 3.14 Å", "S6": "3 Sn (2 at 2.57 and 1 at 2.61 Å) and 2 Pb at 3.41 Å"}, "shortest_distances_of_other_pairs_Å": {"Pb–Sn": 3.61, "Sn–Sn": 3.72, "Pb–Pb": 3.78}, "lowest_mixture_of_other_formulas": [{"formula": "Sn2S3", "space_group": "Pnma", "share_of_atoms": 0.5, "formation_energy_eV_per_atom": -0.523, "structure_is_from": "the Materials Project"}, {"formula": "PbSnS3", "space_group": "Pnma", "share_of_atoms": 0.5, "formation_energy_eV_per_atom": -0.599, "structure_is_from": "the Materials Project"}], "energy_above_that_mixture_meV_per_atom": 61}, "structure": {"cell": {"a": 13.116, "b": 3.78, "c": 11.358, "beta": 120.55}, "sites": [["Pb", "2e", 0.2228, 0.25, 0.4499], ["Sn", "2e", 0.2175, 0.25, 0.7645], ["Sn", "2e", 0.4763, 0.25, 0.3015], ["Sn", "2e", 0.9127, 0.25, 0.0602], ["S", "2e", 0.1346, 0.25, 0.1157], ["S", "2e", 0.4035, 0.25, 0.7435], ["S", "2e", 0.6305, 0.25, 0.5588], ["S", "2e", 0.712, 0.25, 0.0451], ["S", "2e", 0.8718, 0.25, 0.4064], ["S", "2e", 1.0178, 0.25, 0.7628]], "relaxed_in": "r²SCAN+rVV10", "before_relaxation": {"source": "a calculated one from the Alexandria database", "space_group": "P2_1/m", "cell": {"a": 12.279, "b": 3.839, "c": 13.005, "beta": 114.76}, "sites": [["Pb", "2e", 0.2059, 0.25, 0.4703], ["Sn", "2e", 0.1916, 0.25, 0.7431], ["Sn", "2e", 0.4886, 0.25, 0.3443], ["Sn", "2e", 0.9325, 0.25, 0.0818], ["S", "2e", 0.1385, 0.25, 0.0696], ["S", "2e", 0.3829, 0.25, 0.7044], ["S", "2e", 0.6408, 0.25, 0.5553], ["S", "2e", 0.7329, 0.25, 0.1011], ["S", "2e", 0.898, 0.25, 0.401], ["S", "2e", 0.989, 0.25, 0.7669]]}}, "notes_on_the_results": {"notes": ["With a gap as narrow as this crystal's, r²SCAN+rVV10 can put the wrong valley lowest, as it does in Ge.", "The crystal's relaxation moved far from the starting structure.", "Through its 8 S, Pb shares faces with 2 Pb and 2 Sn, edges with 3 Sn, and corners with 10 Sn. Through its 6 S, Sn1 shares a face with 1 Pb, edges with 4 Sn, and corners with 4 Pb and 2 Sn (Sn–S–Sn 134°). Through its 5 S, Sn2 shares edges with 3 Pb and 4 Sn, and corners with 2 Pb and 2 Sn (Sn–S–Sn 134°). Through its 6 S, Sn3 shares a face with 1 Pb, edges with 6 Sn, and corners with 4 Pb.", "The strongest bonds, judged by their lengths, form chains, and the shortest contact between those is Sn–S at 3.21 Å.", "No moments survive from a start with parallel spins.", "The band gap is indirect, from the zone-boundary point k = (0, 0, 0.5) to the zone-boundary point k = (0.5, 0, 0). At their nearest, the two edges' k-points lie 0.30 Å⁻¹ apart. The least direct gap lies at the zone-boundary point k = (0, 0, 0.5). Here k is in the reciprocal axes of the conventional cell.", "Spin–orbit coupling changes the gap by at most a third, and on average narrows the direct gaps by under a third of the least one, so the bands are taken not to be inverted by it."]}, "run_times": {"relaxation_and_ground_state": ["The learned potential PET-MAD, first guess at the structure, which DFT may not use (20 atoms): 13 s on 4 vCPUs (AMD EPYC).", "r²SCAN+rVV10 single point (20 atoms, 18 k-points, spin-polarised): 12 s on 16 vCPUs (Intel Xeon).", "r²SCAN+rVV10 single point (20 atoms, 32 k-points): 31 s on 4 vCPUs (Intel Xeon).", "r²SCAN+rVV10 relaxation, 3 runs (20 atoms): from 23 s (48 k-points, 5 steps) to 37 s (40 k-points, 13 steps) on 16 vCPUs (Intel Xeon), summing to 90 s.", "r²SCAN+rVV10 single point with band energies, 2 runs (20 atoms, 48 k-points): 10 s (bands at 10 k-points) and 26 s (bands at 92 k-points) on 16 vCPUs (Intel Xeon).", "r²SCAN+rVV10+SOC single point with band energies, 2 runs (20 atoms, 32 k-points): 18 s (bands at 11 k-points) and 30 s (with a search for the band edges over many further k-points) on 16 vCPUs (Intel Xeon).", "Together these used 53 vCPU-minutes."]}}